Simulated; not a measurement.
{"formula": "CuNiF4", "space_group": "Cmmm", "property": "band gap and magnetic moments under pressure", "method": {"name": "r²SCAN+U (U = 2.4 eV on Ni), from cells of slightly less and more volume with the shape and atoms relaxed, at 0 K", "program": "dft", "known_error": "In our tests of r²SCAN on nine mostly stiff crystals without moments, the gap's dE/d ln V was on average 1.0 eV from the measured one and its dE/dP 7 meV per GPa, though a soft crystal's error per GPa can be many times that, and those tests say nothing of a magnet's slopes."}, "notes": ["The remaining notes are on the crystal's structure and ground state.", "r²SCAN+U can choose the wrong magnetic order, or give one to a crystal that really has none."], "caution": "Some of these results are doubtful; see the notes after them.", "values": {"gap_slope_with_pressure_meV_per_GPa": -1.0, "gap_slope_with_log_volume_eV": 0.12, "least_direct_gap_slope_with_log_volume_eV": 0.11, "log_moment_slope_with_log_volume": 0.06, "hydrostatic_bulk_modulus_GPa": 127}, "structure": {"cell": {"a": 6.375, "b": 6.592, "c": 3.171}, "sites": [["Cu", "2a", 0, 0, 0], ["Ni", "2c", 0.5, 0, 0.5], ["F", "4g", 0.2981, 0, 0], ["F", "4j", 0, 0.2029, 0.5]], "relaxed_in": "r²SCAN+U (U = 2.4 eV on Ni)", "starting_structure": "a calculated one from the Open Quantum Materials Database"}, "ground_state": {"method": "r²SCAN+U", "program": "dft", "energy_above_hull_meV_per_atom": 28, "band_gap_eV": 0.44, "magnetic_order": "ferrimagnetic"}, "notes_on_the_results": {"notes": ["With 2% less and more volume (steps of 0.02 in ln V), and the shape and atoms relaxed, in the same magnetic order, the pressure changes by +2.67 and −2.43 GPa, which is a bulk modulus of 127 GPa. Each 1% of volume changes a by 0.36%, b by 0.39% and c by 0.26%.", "The r²SCAN+U gap changes by −2 meV when squeezed and by +3 meV when stretched, so dE/d ln V is 0.12 eV and dE/dP is −1.0 meV per GPa.", "The gap stays direct, so the least direct gap has nearly the same slope.", "The integral of the spin density's size, which is 0.47 μB per atom, changes by −0.13% when squeezed and by +0.13% when stretched, so d ln m/d ln V is 0.06. The net moment doesn't change.", "Its elastic constants didn't settle whether the structure is mechanically stable, and these results are for it with its symmetry kept.", "A slope of under 1 eV in the volume is within the method's error, so even its sign is unsure.", "The remaining notes are on the crystal's structure and ground state.", "Another structure of this formula, one built by analogy with a form of LiCoF₄, in space group P2_1/c, lies 21 meV per atom below the crystal.", "The crystal has moments on Cu, which has no U, and in our tests on such compounds the gap in r²SCAN+U was typically a third of HSE06's."]}, "run_times": {"this_property": ["r²SCAN+U relaxation in a fixed cell, 6 runs (6 atoms, 576 k-points, spin-polarised): from 5 s (1 step) to 21 s (3 steps) on 16 vCPUs, summing to 68 s.", "r²SCAN+U single point with band energies, 3 runs (6 atoms, 576 k-points, spin-polarised): from 18 s to 24 s (both of those: bands at 85 k-points) on 4 vCPUs (Intel Xeon), summing to 65 s.", "Together these used 22 vCPU-minutes."]}}